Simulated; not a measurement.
{"formula": "ZrTiPd2Sn2", "space_group": "Pm", "property": "spin–orbit splittings at the band edges", "method": {"name": "r²SCAN with spin–orbit coupling", "program": "dft", "known_error": "In our tests on 11 semiconductors with no atom heavier than tellurium, r²SCAN's split-off energies were typically 5% under the measured ones (in Carrier and Wei, arXiv:cond-mat/0403409), while its gaps are usually too narrow, and its spin splittings have had only one test against measurement (Sakano et al., arXiv:1205.3005)."}, "notes": ["The bands, and so the gap, were made self-consistent with spin–orbit coupling, with no atom moved.", "Coordinates of k are in the reciprocal axes of the conventional cell.", "The remaining notes are on the crystal's structure and ground state.", "In an intermetallic compound, boride, carbide or silicide of a transition metal, the gap in r²SCAN can be too wide as well as too narrow."], "structure": {"cell": {"a": 8.863, "b": 4.433, "c": 13.293, "beta": 109.46}, "sites": [["Zr", "1a", 0, 0, 0], ["Zr", "1a", 0.2501, 0, 0.4984], ["Zr", "1a", 0.5012, 0, 0.0002], ["Zr", "1b", 0.1243, 0.5, 0.748], ["Ti", "1a", 0.7481, 0, 0.4969], ["Ti", "1b", 0.3759, 0.5, 0.25], ["Ti", "1b", 0.6244, 0.5, 0.7469], ["Ti", "1b", 0.875, 0.5, 0.2502], ["Pd", "1a", 0.1863, 0, 0.8739], ["Pd", "1a", 0.4399, 0, 0.3716], ["Pd", "1a", 0.6871, 0, 0.8702], ["Pd", "1a", 0.9329, 0, 0.3725], ["Pd", "1b", 0.0638, 0.5, 0.1298], ["Pd", "1b", 0.3177, 0.5, 0.6242], ["Pd", "1b", 0.5669, 0.5, 0.1295], ["Pd", "1b", 0.8066, 0.5, 0.6201], ["Sn", "1a", 0.1257, 0, 0.2511], ["Sn", "1a", 0.379, 0, 0.7489], ["Sn", "1a", 0.6263, 0, 0.2511], ["Sn", "1a", 0.8682, 0, 0.7438], ["Sn", "1b", 0.2523, 0.5, 0.0038], ["Sn", "1b", 0.5023, 0.5, 0.4955], ["Sn", "1b", 0.7501, 0.5, 0.9989], ["Sn", "1b", 0.9943, 0.5, 0.4963]], "relaxed_in": "r²SCAN", "starting_structure": "a calculated one from the Open Quantum Materials Database"}, "values": {"r²SCAN_gap_without_the_coupling_eV": 0.55, "r²SCAN_gap_with_the_coupling_eV": 0.52, "valence_top_at": "Γ", "conduction_bottom_at": "zone-boundary point k = (0, 0.5, 0.5)", "valence_split_off_energy_eV": 0.11, "valence_spin_splitting_meV": 0, "conduction_spin_splitting_meV": 0, "conduction_spin_splitting_coefficient_α_eV_Å": 0.12}, "ground_state": {"method": "r²SCAN", "program": "dft", "energy_above_hull_meV_per_atom": 11, "magnetic_order": "none"}, "notes_on_the_results": {"notes": ["Without the coupling, the valence edge at Γ has three levels within 4.1 meV. With it, the second pair of levels there lies 2.3 meV lower than the first, and the third 107 meV lower. That fits one threefold level which the crystal field has split, with a split-off energy of 106 meV, though the levels' orbitals weren't examined.", "Without the coupling, the conduction edge isn't a threefold level that lies clear of the other bands, so it gets no split-off energy.", "Spins at the valence edge: the band's two branches lie within 1 meV of each other. At Γ the level is fourfold, or nearly, so no one linear coefficient describes it.", "Spins at the conduction edge: the band's two branches lie within 1 meV of each other. Near the zone-boundary point k = (0, 0.5, 0.5) they part by 2αk, with a linear coefficient α of 0.12 eV Å along [0 1 0], 0.09 along [1 0 0], and next to nothing at right angles to both. The spins circle round the point at right angles to k, in Rashba's pattern. Their component along any one axis makes up at most 53% of their squared length, with each direction of k weighted by its splitting squared. Rashba's pattern makes up 96% of the spins' squared length, with the same weights."]}, "run_times": {"this_property": ["r²SCAN+SOC single point with band energies (24 atoms, 36 k-points, with a search for the band edges over many further k-points): 4.8 min on 16 vCPUs (AMD EPYC)."]}}